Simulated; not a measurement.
{"formula": "IrGe", "space_group": "Pnma", "property": "relaxed structure and ground state", "method": {"name": "vdW-DF-cx", "program": "VASP 6.6.1", "in_general": "The crystal is relaxed with density functional theory in VASP, a plane-wave PAW code, using vdW-DF-cx, a nonlocal van der Waals functional, with spin. DFT starts from a learned potential's guess (PET-MAD or PET-OMat) where that lies near the starting structure, and from the starting structure too where the guess goes far. A few collinear magnetic orders are tried wherever a moment survives, and the relaxation keeps the starting symmetry unless such an order lowers it. All this is at 0 K, for perfectly ordered crystals, without zero-point energy, spin–orbit coupling or a Hubbard U. VASP gives the energies, forces and stresses, and our own optimiser moves the atoms and the cell, with the stress corrected for the finite cutoff."}, "values": {"volume_Å3_per_atom": 15.52, "density_g_per_cm3": 14.17, "formation_energy_eV_per_atom": -0.31, "band_gap_eV": 0.0, "magnetic_order": "none"}, "structure": {"cell": {"a": 5.562, "b": 3.571, "c": 6.248}, "sites": [["Ir", "4c", 0.0044, 0.25, 0.2065], ["Ge", "4c", 0.1914, 0.25, 0.5791]], "relaxed_in": "vdW-DF-cx", "starting_structure": "a measured one from the Crystallography Open Database", "before_relaxation": {"space_group": "Pnma", "cell": {"a": 5.611, "b": 3.49, "c": 6.281}, "sites": [["Ir", "4c", 0.01, 0.25, 0.192], ["Ge", "4c", 0.185, 0.25, 0.59]]}}, "measured": ["Measured at an unlisted temperature: a = 5.611 Å, b = 3.490 Å and c = 6.281 Å (Wyckoff, Crystal Structures, volume 1, 1963; COD 9008933). The relaxed volume is 0.9% larger. In the measured cell, the relaxed fractional coordinates put every atom within 0.10 Å of its measured place."], "notes_on_the_results": {"notes": ["Relaxed IrGe: space group Pnma, 8 atoms in the primitive cell, 15.52 Å³ per atom, 14.17 g/cm³", "Neighbours: Ir has 6 Ge at 2.48 to 2.59 Å and 4 Ir (2 at 2.83 and 2 at 3.14 Å). Ge has 6 Ir at 2.48 to 2.59 Å and 2 Ge at 2.95 Å.", "Formation energy: −0.310 eV per atom, from fcc Ir (space group Fm-3m) and Ge (space group Fd-3m).", "Magnetism: no moments. No lower state came from starting with parallel spins.", "Band gap (vdW-DF-cx): none, so it is a metal. The density of states at the Fermi level, averaged over about 0.1 eV, is 0.57 per eV per atom."]}, "run_times": {"this_calculation": ["VASP, vdW-DF-cx single point, 4 runs (8 atoms): from 34 s (54 k-points, spin-polarised, light settings) to 96 s (400 k-points) on 16 vCPUs (Intel Xeon), summing to 3.9 min.", "The learned potential PET-OMat, finite-difference Hessian to precondition DFT's relaxation, 2 runs (8 atoms): 9 to 10 s each on 4 vCPUs (AMD EPYC).", "VASP, vdW-DF-cx relaxation, 2 runs (8 atoms): 3.2 min (168 k-points, 4 steps) and 4.0 min (400 k-points, 3 steps) on 16 vCPUs.", "VASP, vdW-DF-cx single point with band energies (8 atoms, 360 k-points, bands at 176 k-points): 4.0 min on 16 vCPUs (AMD EPYC).", "Together these used 4.1 vCPU-hours."]}}